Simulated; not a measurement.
{"formula": "Y6SiP2Te3", "space_group": "C2/m", "property": "Bader charges", "method": {"name": "r²SCAN+rVV10, with Bader's analysis of the density", "program": "our DFT code", "known_error": "In our tests on over 100 crystals, our DFT code's and VASP's mean charges of an element differed by 0.01 e in the median, and by about 0.3 e at most, in perchlorates, where our DFT code's match a calculation with all the electrons."}, "notes": ["Sites are numbered by element in the order of the structure's list, and are given only where an element's atoms differ by 0.05 e or more.", "A Bader charge is not an oxidation state: in a salt it's usually smaller, and in an alloy it also counts how the atoms share the space.", "Our own script averages the atoms' charges, and gives any maximum of the density on a bond between two like atoms of a non-metal or metalloid to those atoms.", "Electrons between the atoms, as in an electride, count as an atom's unless the density has a maximum there.", "The values leave out spin–orbit coupling."], "structure": {"cell": {"a": 18.454, "b": 4.149, "c": 8.499, "beta": 105.24}, "sites": [["Y", "4i", 0.159, 0, 0.1039], ["Y", "4i", 0.175, 0, 0.5633], ["Y", "4i", 0.4923, 0, 0.7676], ["Si", "2a", 0, 0, 0], ["P", "4i", 0.3324, 0, 0.6647], ["Te", "2c", 0, 0, 0.5], ["Te", "4i", 0.3327, 0, 0.1674]], "relaxed_in": "r²SCAN+rVV10", "starting_structure": "a calculated one from the Alexandria database"}, "values": {"mean_charges_e": {"Y": 1.74, "Si": -2.17, "P": -2.04, "Te": -1.41}, "charges_of_unlike_sites_e": {"Y1": 1.74, "Y2": 1.77, "Y3": 1.72}, "mean_basin_volumes_Å3": {"Y": 16.1, "Si": 34.4, "P": 32.1, "Te": 39.5}}, "ground_state": {"method": "r²SCAN+rVV10", "program": "our DFT code", "energy_above_hull_meV_per_atom": 7, "magnetic_order": "none"}, "run_times": {"this_property": ["Our DFT code, r²SCAN+rVV10 single point with Bader charges (12 atoms, 288 k-points): 17 s on 16 vCPUs (AMD EPYC)."]}}